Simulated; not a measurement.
{"formula": "Y3Ag2", "space_group": "I4/mmm", "property": "relaxed structure and formation energy", "method": {"name": "r²SCAN", "program": "dft", "known_error": "On alloys and other crystals with few anions or none in our tests, it missed measured formation enthalpies by 0.05 eV per atom and volumes by 1.5% on average. Its competing phases and elements may have used any of our builds. Put on one zero, their energies agreed within 0.13 meV per atom in nine of ten, but about one magnetic run in fifty ended in another state."}, "notes": ["A learned potential took the relaxation's first steps, and DFT finished it. No distortion of lower symmetry was looked for, except any that an order of spins or orbitals brings, so the crystal may be unstable against one.", "The hull is built from a list of measured and predicted phases of these elements, in the same method. Most of those were relaxed by a learned potential and then loosely by DFT, which in a few left the potential's cell as it was.", "In our tests the cohesive energies of 22 transition metals missed by 0.4 eV per atom on average, and a compound carries its elements' errors in proportion.", "The states at the Fermi level are averaged over about 0.1 eV.", "A label such as Y1 counts that element's sites, in the structure's order.", "The formation energy is relative to hcp Y (ferromagnetic in r²SCAN, unlike the real metal; the moments lower that metal by about 40 meV per Y atom) and fcc Ag.", "r²SCAN can give a metal moments that are too large, or that the real one lacks, and can choose the wrong order."], "structure": {"cell": {"a": 3.625, "c": 19.636}, "sites": [["Y", "2a", 0, 0, 0], ["Y", "4e", 0, 0, 0.1847], ["Ag", "4e", 0, 0, 0.4064]], "relaxed_in": "r²SCAN", "before_relaxation": {"source": "a calculated one from the Alexandria database", "space_group": "I4/mmm", "cell": {"a": 3.623, "c": 19.834}, "sites": [["Y", "2a", 0, 0, 0], ["Y", "4e", 0, 0, 0.1855], ["Ag", "4e", 0, 0, 0.4076]]}}, "values": {"formation_energy_eV_per_atom": -0.249, "energy_above_hull_meV_per_atom": 13, "cohesive_energy_eV_per_atom": 3.87, "band_gap_eV": 0.0, "states_at_fermi_level_per_eV_per_atom": 0.59, "unenhanced_sommerfeld_coefficient_mJ_per_K2_per_mol_of_atoms": 1.39, "density_g_per_cm3": 6.21, "volume_Å3_per_atom": 25.8, "magnetic_order": "antiferromagnetic", "kind_of_order_is_decided_in_this_method": true, "net_moment_μB_per_formula_unit": 0.0, "dimensions_of_bonding": 3, "is_polar": false, "nearest_neighbours_Å": {"Y–Ag": 3.13}, "neighbours": {"Y1": "8 Ag at 3.15 Å and 6 Y at 3.63 Å", "Y2": "4 Ag at 3.13 Å and 9 Y at 3.63 Å", "Ag": "8 Y (4 at 3.13 and 4 at 3.15 Å) and 5 Ag (4 at 3.63 and 1 at 3.67 Å)"}, "lowest_mixture_of_other_formulas": [{"formula": "Y2Ag", "space_group": "Pnma", "share_of_atoms": 0.6, "formation_energy_eV_per_atom": -0.221, "structure_is_by_analogy": true}, {"formula": "YAg", "space_group": "Pm-3m", "share_of_atoms": 0.4, "formation_energy_eV_per_atom": -0.323, "structure_is_from": "the Materials Project"}], "energy_above_that_mixture_meV_per_atom": 13}, "notes_on_the_results": {"notes": ["Another structure of this formula, one from Alexandria in space group P4/mmm, lies 5 meV per atom above the crystal, which counts as a tie, and has nearly the same volume."]}, "run_times": {"relaxation_and_ground_state": ["The learned potential PET-MAD, first guess at the structure, which DFT may not use (5 atoms): 11 s on 4 vCPUs (AMD EPYC).", "r²SCAN single point, 10 runs: from 8 s (5 atoms, 324 k-points, light settings) to 39 s (10 atoms, 162 k-points, spin-polarised, light settings) on 4 vCPUs (AMD EPYC), summing to 3.5 min.", "r²SCAN single point, 5 runs (10 atoms, spin-polarised): from 15 s (196 k-points, light settings) to 19 s (200 k-points, light settings) on 16 vCPUs (AMD EPYC), summing to 85 s.", "r²SCAN relaxation (5 atoms, 288 k-points, spin-polarised, 5 steps): 27 s on 4 vCPUs (AMD EPYC).", "r²SCAN single point with band energies (10 atoms, 392 k-points, bands at 100 k-points, spin-polarised): 24 s on 16 vCPUs (AMD EPYC).", "Together these used 46 vCPU-minutes."]}}